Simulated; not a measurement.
{"formula": "PdAgZn4", "space_group": "F-43m", "property": "optical response and colour of a metal", "method": {"name": "r²SCAN", "program": "dft", "known_error": "In our tests on 21 metals, its reflectance near 633 nm missed the measured one by 4 percentage points in the median, but by 19 to 28 in copper, TiN and AuAl₂, and in an earlier test by 38 in VN."}, "notes": ["The spectrum is that of independent particles, without local fields or spin–orbit coupling. The free electrons' damping isn't calculated, but taken as 0.1 eV. The transitions between bands are smeared by 0.1 eV, and their lifetimes, which would smooth peaks and dips, are left out.", "A reflectance is a flat surface's at normal incidence, and the colour is that of its mirror reflection in daylight. They and ε are means over polarisations. The film is free-standing and has that mean ε, and the sunlight is AM1.5G. The sphere is far smaller than the wavelength, and a value for a range is a mean over photon energy. The dip is the lowest clear local minimum from 390 to 750 nm, and its place is only rough.", "The lowest plasmon is taken as the first energy at which ε₁ rises through zero with an ε₂ under 2, or under 5 if that zero is sharp. The strongest peak of energy loss can lie far higher. Over 8 eV ε₁ often grazes zero, so the plasmon can be many eV wide, and another zero could have counted. Its energy hasn't been tested against measurement."], "structure": {"cell": {"a": 7.015}, "sites": [["Pd", "4a", 0, 0, 0], ["Ag", "4c", 0.25, 0.25, 0.25], ["Zn", "16e", 0.6252, 0.6252, 0.6252]], "relaxed_in": "r²SCAN", "starting_structure": "a calculated one from the Alexandria database"}, "values": {"unscreened_plasma_energy_of_free_electrons_eV": 6.34, "lowest_plasmon_eV": 11.05, "interband_onset_eV": null, "reflectance_percent": {"450 nm": 59, "550 nm": 58, "633 nm": 55, "650 nm": 55}, "permittivity_at_633_nm": {"ε1": -1.7, "ε2": 19}, "dip_in_reflectance": {"wavelength_nm": 610, "reflectance_percent": 54}, "interband_ε2": {"0.5 eV": 33, "0.75 eV": 43, "1 eV": 36, "1.25 eV": 21, "1.5 eV": 14, "2 eV": 19, "3 eV": 11, "5 eV": 6.4}, "plasmonic_quality_−ε1/ε2_at_633_nm": 0.09, "colour_CIELAB": {"L*": 81, "a*": -5, "b*": -2, "C*": 5}, "sunlight_absorbed_by_an_opaque_piece_percent": 35, "daylight_through_a_10_nm_film_percent": 20, "absorption_of_a_small_sphere_in_water_um2_per_um3": {"400 to 700 nm": 16, "700 to 1350 nm": 5.8}, "mean_interband_ε2_from_800_to_2500_nm": 30}, "ground_state": {"method": "r²SCAN", "program": "dft", "energy_above_hull_meV_per_atom": 82, "magnetic_order": "none"}, "notes_on_the_results": {"notes": ["With the transitions between bands, the lowest plasmon lies at 11.05 eV, where the mean ε₁ rises through zero and ε₂, with the free electrons' part, is 1.7.", "Up to 8 eV, the mean ε₂ of the transitions between bands has local peaks of 45 at 0.8 eV and 24 at 2.3 eV. It is already over 1 at 0.3 eV, the lowest energy that is looked at, so no onset is given. A clear window, in which it stays under 1 just above the plasmon, is looked for only where the plasmon lies under 5 eV.", "The absorption of a small sphere of it in water has no strong, clear peak between 0.5 and 5 eV, but rises to 83 μm² per μm³ by 5 eV. The sphere's plasmon needs ε₁ near −3.5 and a small ε₂."]}, "run_times": {"this_property": ["r²SCAN single point with independent-particle optics (6 atoms, 9×9×9 k-mesh, 77 bands, k·p interpolation between the k-points): 32 s on 4 vCPUs (Intel Xeon)."]}}